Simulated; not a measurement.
{"formula": "V3Ge", "space_group": "Pm-3n", "property": "magnetocrystalline anisotropy and orbital moments", "method": {"name": "r²SCAN with spin–orbit coupling, by second variation with a local stand-in for r²SCAN's exchange–correlation kernel in the spins' response", "program": "dft", "known_error": "We haven't tested its orbital moments against measurements."}, "notes": ["Orbital moments are means over a site's atoms, within atomic spheres, in second variation, and positive where parallel to the atom's spin.", "The finest k-mesh has 500 points, with 69 empty bands and a smearing of 0.1 eV."], "caution": "The crystal's structure or ground state is in some doubt; see the notes after the results.", "structure": {"cell": {"a": 4.735}, "sites": [["V", "6c", 0.25, 0, 0.5], ["Ge", "2a", 0, 0, 0]], "relaxed_in": "r²SCAN", "starting_structure": "a measured one from the Crystallography Open Database"}, "values": {"anisotropy_constant_MJ_per_m3": null, "spin_magnetisation_T": 0.11, "orbital_moments_μB": {"spins along a": {"V": -0.003}}}, "ground_state": {"method": "r²SCAN", "program": "dft", "energy_above_hull_meV_per_atom": 0, "magnetic_order": "ferromagnetic", "kind_of_order_is_decided_in_this_method": false}, "notes_on_the_results": {"notes": ["Spin–orbit coupling is added to the collinear state by second variation. In r²SCAN the spin moments within atomic spheres are V 0.13 μB.", "The crystal and its order are cubic, so to second order in the coupling no direction is favoured. The fourth-order constant that is left isn't calculated. In a metal it is usually some hundredths of a MJ/m³, but can be much more where an atom has a large orbital moment.", "The remaining notes are on the crystal's structure and ground state.", "The magnetic order is undecided, since the lowest states are too close to rank with confidence. DFT often gives a metal weak moments that the real one lacks, so this one's may not be real."]}, "run_times": {"this_property": ["r²SCAN single point with force-theorem magnetic anisotropy (8 atoms, 500 k-points, spin-polarised): 20 s on 4 vCPUs (AMD EPYC)."]}}